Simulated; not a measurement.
{"formula": "Cu2MnGeSe4", "space_group": "Pmn2_1", "property": "altermagnetism and spin splitting", "method": {"name": "r²SCAN", "program": "dft", "known_error": "Its classing of a given order agreed with a second analysis for all 137 antiferromagnets in our tests, so it is as sure as the calculated order and structure."}, "notes": ["In the calculated order, spins are opposed in half of the Mn–Mn pairs at 5.60 Å and in all at 6.55 Å. The real crystal's pattern can be another.", "The remaining notes are on the crystal's structure and ground state.", "r²SCAN can choose the wrong magnetic order, or give one to a crystal that really has none."], "caution": "The crystal's structure or ground state is in some doubt; see the notes after the results.", "values": {"is_altermagnet": false, "largest_spin_moment_within_a_sphere_μB": 4.25, "best_other_order_less_best_altermagnet_meV_per_magnetic_atom": -5.5}, "structure": {"cell": {"a": 7.981, "b": 6.835, "c": 6.551}, "sites": [["Cu", "4b", 0.2489, 0.173, 0], ["Mn", "2a", 0, 0.3419, 0.4932], ["Ge", "2a", 0, 0.671, 0.9933], ["Se", "2a", 0, 0.3377, 0.881], ["Se", "2a", 0, 0.6884, 0.3602], ["Se", "4b", 0.241, 0.8423, 0.8661]], "relaxed_in": "r²SCAN", "starting_structure": "a calculated one from the Open Quantum Materials Database"}, "ground_state": {"method": "r²SCAN", "program": "dft", "energy_above_hull_meV_per_atom": 12, "magnetic_order": "antiferromagnetic"}, "notes_on_the_results": {"notes": ["It isn't an altermagnet, since a translation takes one spin's atoms to the other's, which makes the two spins' bands the same at every k-point. Of the orders that were searched, the best altermagnet lies 5.5 meV per Mn higher. That compares the best order of each sort on the structure and k-points of the search's rougher runs, and so leaves out what each gains by relaxing.", "The remaining notes are on the crystal's structure and ground state.", "Without a U, the gap in r²SCAN of a compound with moments on an open d shell can be several times too narrow."]}}